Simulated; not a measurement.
{"formula": "Na2LiAlF6", "space_group": "P2_1/c", "property": "lattice thermal conductivity", "of": {"temperature_K": 600}, "method": {"name": "the phonons' Boltzmann equation with three-phonon, four-phonon and isotope scattering, and wave-like tunnelling between branches, on forces from r²SCAN", "program": "The DFT code, phono3py 4.13 and FourPhonon 1.3, with our own scripts for the force constants", "known_error": "In our tests near 300 K, some in PBEsol, crystals that were too anharmonic for this method or had imaginary modes came out at 0.3 to 4 times the measured value."}, "notes": ["An element's sites are numbered in the order in which the structure lists them.", "Wavevectors q are in the reciprocal axes of the conventional cell.", "The remaining notes are on the crystal's structure and ground state.", "The gap of a halide in r²SCAN is typically 25 to 35% too narrow, by our tests."], "caution": "Some of these results are doubtful; see the notes after them.", "structure": {"cell": {"a": 5.222, "b": 5.338, "c": 9.063, "beta": 125.05}, "sites": [["Na", "4e", 0.239, 0.0468, 0.7497], ["Li", "2a", 0, 0, 0], ["Al", "2d", 0.5, 0, 0.5], ["F", "4e", 0.1816, 0.1935, 0.4605], ["F", "4e", 0.2674, 0.7225, 0.457], ["F", "4e", 0.3432, 0.0217, 0.2636]], "relaxed_in": "r²SCAN", "starting_structure": "a measured one from the Crystallography Open Database"}, "values": {"conductivity_W_per_m_K": null}, "ground_state": {"method": "r²SCAN", "program": "dft", "energy_above_hull_meV_per_atom": 0, "magnetic_order": "none"}, "notes_on_the_results": {"notes": ["The conductivity isn't settled, since at 600 K the calculated widths of its phonons are on average 14.0% of their frequencies, and we trust this perturbation theory only up to 8%. Without four-phonon scattering, whose calculated rates are unsure once they are so high, the mean width would be 7.4%. The fitted force constants give no imaginary phonon.", "The solution itself came to 1.49 W/(m K), as a mean over directions. That and the figures below may be far off, and count as no values. In our tests, crystals that were too anharmonic mostly came out at 0.4 to 0.9 times their measured conductivities, but CuI at 4 times. The force constants were fitted to the forces in 70 randomly displaced supercells, with Born charges found by perturbation theory with r²SCAN.", "By direction, the solution came to 1.48 W/(m K) along a, 1.44 along b and 1.50 along c, and its principal values are 1.44, 1.46 and 1.57. The lowest lies along b.", "The heat capacity is 3.79 MJ/(m³ K). In displacements as large as classical thermal motion's, the cubic forces are 26% of the harmonic ones. The strongest bonds set that figure, which says little of a loosely held atom. Over all the modes, most of which carry little heat, the phonons' widths are on average 14.0% of their frequencies, and would be 7.4% without four-phonon scattering. Four-phonon collisions make 27% of the scattering of those that carry the heat.", "Half of the heat is carried by phonons below 67 cm⁻¹, and nine tenths below 417, in a spectrum that reaches 695 and whose widest gap runs from 476 to 550. Half is carried by free paths of over 5.0 nm, in modes that hold 0.52% of the heat capacity. Half is carried by phonons that are faster than 3.2 km/s, and half by those that live longer than 1.3 ps. These medians follow whichever modes still carry the heat, so more scattering can raise them.", "By frequency, in steps of 100 cm⁻¹ from zero, the shares of the heat are 74, 9, 2, 4, 2, 2 and 7%. By branch, counted from the lowest at each wavevector, the first 6 carry 22, 28, 23, 2, 1 and 1%, and the other 54 together 24%.", "These are the 8 modes with the largest shares of the heat on this mesh of 315 wavevectors, each with its number of equivalent wavevectors, its frequency, speed and lifetime, and their joint share: branch 3 at q = (1/9, 0, 0), ×2, 54 cm⁻¹, 6.0 km/s, 3.1 ps, 3.5%; branch 3 at q = (0, 1/7, 0), ×2, 52 cm⁻¹, 5.5 km/s, 3.1 ps, 3.5%; branch 3 at q = (1/9, 0, −1/5), ×2, 49 cm⁻¹, 5.9 km/s, 3.2 ps, 3.2%; branch 2 at q = (0, 1/7, 0), ×2, 35 cm⁻¹, 3.9 km/s, 5.3 ps, 2.9%; branch 2 at q = (1/9, 1/7, 0), ×4, 43 cm⁻¹, 3.4 km/s, 3.8 ps, 2.5%; branch 3 at q = (0, 1/7, 1/5), ×4, 78 cm⁻¹, 5.7 km/s, 1.3 ps, 2.4%; branch 2 at q = (0, 0, 1/5), ×2, 35 cm⁻¹, 3.8 km/s, 4.9 ps, 2.2%; branch 3 at q = (1/9, 1/7, −1/5), ×4, 70 cm⁻¹, 5.5 km/s, 1.3 ps, 2.2%. The modes nearest Γ also stand for the longer waves that the mesh misses, so their shares, and those of the lowest frequencies, depend on the mesh. The four-phonon rates are sampled at random, so the lifetime and share of a mode that is scattered mostly that way can be far off.", "It would be 22% higher without four-phonon scattering, the same with one isotope of each element, and the same by relaxation times. Tunnelling between modes gives 52% of it, or 0.78 W/(m K), which is left out of the shares of the heat above. Our own correction for the longest sound waves, which phono3py's mesh samples poorly, gives 8% of the conductivity. In grains of 100 nm, whose walls scatter every phonon, it is 1.44 W/(m K), or 97% as much. That includes 0.78 W/(m K) of tunnelling, which was calculated again with the walls' scattering added to the modes' widths. Of the heat in those grains, tunnelling aside, half is carried below 70 cm⁻¹ and nine tenths below 438, and the lowest three branches carry 70%. With tunnelling, the conductivity within such a grain is 1.42 W/(m K) along a, 1.39 along b and 1.45 along c. Tunnelling isn't calculated again for the mean values without four-phonon scattering and with one isotope of each element, but is held at 0.78 W/(m K).", "By the fitted force constants, the lowest optical mode at Γ is 96 cm⁻¹, with 93% of its kinetic energy on F (37% on F2 and 36% on F1); and the lowest mode of the waves that double the cell, at q = (0, 0, 1/2), is 74 cm⁻¹, moving the atoms mostly along a, with 59% of its kinetic energy on F (23% on F1 and 21% on F2), 25% on Na and 14% on Al. A mode can be low because its atoms are heavy, so these shares needn't show which atom is held most loosely.", "At 600 K its phonons are strongly damped. Heat then also shifts their frequencies, which is left out, and can change the value by a third or more.", "A separate calculation of its harmonic spectrum, by frozen waves, found no imaginary mode at its own wavevectors.", "The remaining notes are on the crystal's structure and ground state.", "Learned potentials relaxed some other structures of this formula and put them higher, and DFT didn't calculate them, so one may still be lower."]}, "run_times": {"this_property": ["Drawing of randomly displaced supercells: 2 s on 4 vCPUs (AMD EPYC).", "r²SCAN single point, 70 runs: from 6 s (60 atoms, 12 k-points) to 15 s (100 atoms, 2×2×2 k-mesh) on 16 vCPUs (AMD EPYC), summing to 11 min.", "r²SCAN single point, 4 runs (60 atoms, 6 k-points): 16 to 18 s each on 4 vCPUs (AMD EPYC), summing to 69 s.", "r²SCAN DFPT permittivity and Born charges with their ground state (20 atoms, 48 k-points, further k-points of its own for the field's response): 15 s on 16 vCPUs (AMD EPYC).", "phono3py and FourPhonon, phonon Boltzmann transport with three-phonon scattering and randomly sampled four-phonon processes, after a fit of force constants to given forces (20 atoms, 315 three-phonon q-points): 5.4 min on 16 vCPUs (AMD EPYC).", "Together these used 4.5 vCPU-hours."]}}